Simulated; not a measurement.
{"formula": "TlI", "space_group": "Pm-3m", "property": "the optical frequencies, with the atoms that move in each", "method": {"name": "lattice dynamics at Γ, starting from the crystal as relaxed in BLYP", "program": "our DFT code", "run_in": "BLYP", "as_run": ["Our DFT code calculated the vibrations at Γ by perturbation theory in BLYP, for the relaxed crystal."], "by_quantity": ["highest phonon at Γ without LO–TO splitting: BLYP; negative for an imaginary frequency, so the structure is unstable in this method"], "in_general": "The harmonic frequencies at the zone centre of the primitive cell are calculated in the ground state's own method and magnetic order, for a metal or an insulator. They leave out the longitudinal shift, anharmonicity and the rest of the zone, so they can't show that a crystal is stable. Against 15 or more crystals' measurements, r²SCAN's and HSE06's highest frequency was typically 2 or 3% off, more if soft. Our DFT code gives the force constants, or VASP the forces on displaced atoms, from which our own scripts take them. The scripts impose the crystal's symmetry and the acoustic sum rule, and find the modes.", "caveats": ["An imaginary frequency means that in BLYP the crystal would distort along that vibration."]}, "notes": ["Our DFT code calculated the vibrations at Γ by perturbation theory in BLYP, for the relaxed crystal."], "caution": "Some of these results are doubtful; see the notes after them.", "values": {"lowest_optical_vibration_at_Γ_in_cm⁻¹": -26, "highest_vibration_at_Γ_without_the_longitudinal_shift_in_cm⁻¹": -26}, "structure": {"cell": {"a": 4.454}, "sites": [["Tl", "1a", 0, 0, 0], ["I", "1b", 0.5, 0.5, 0.5]], "relaxed_in": "BLYP", "starting_structure": "a calculated one from the Materials Project"}, "notes_on_the_results": {"notes": ["Optical vibrations at Γ in cm⁻¹: 26i (×3). Its kinetic energy is 62% I and 38% Tl. In a polar crystal these are the transverse frequencies.", "An imaginary frequency means that in BLYP the crystal would distort along that vibration. Moving the atoms along the vibration at 26i cm⁻¹ would lower the space group to P4mm, R3m or Amm2, or further, depending on how its components are combined.", "With an imaginary vibration, no element's frequency in step with its copies is given, nor the root mean square of all."]}, "run_times": {"this_calculation": ["Our DFT code, BLYP DFPT Γ-point phonons with their ground state (2 atoms, 256 k-points): 14 s on 4 vCPUs (Intel Xeon)."]}}